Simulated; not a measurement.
{"formula": "Ho(OH)3", "space_group": "P6_3/m", "property": "lattice thermal conductivity", "of": {"temperature_K": 300}, "method": {"name": "the phonons' Boltzmann equation with three-phonon, four-phonon and isotope scattering, and wave-like tunnelling between branches, on forces from r²SCAN", "program": "Our DFT code, phono3py 4.13 and FourPhonon 1.3, with our own scripts for the force constants", "known_error": "In our tests near 300 K, some in PBEsol, crystals that were too anharmonic for this method or had imaginary modes came out at 0.3 to 4 times the measured value."}, "notes": ["Wavevectors q are in the reciprocal axes of the conventional cell.", "Our tests of these vibrations against measurement had no crystal with a partly filled 4f shell in the core.", "The remaining notes are on the crystal's structure and ground state.", "Ho is calculated as trivalent, with its 4f electrons held in the core, so their moment and levels are left out. Its PAW file is pslibrary's, regenerated with an added f projector that was set by agreement with VASP.", "The gap in r²SCAN is usually too narrow, but the 4f levels that are left out, above all Pr's and Tb's, can really lie inside a wide gap, and make the real one narrower still."], "caution": "Some of these results are doubtful; see the notes after them.", "values": {"conductivity_W_per_m_K": null}, "structure": {"cell": {"a": 6.231, "c": 3.501}, "sites": [["Ho", "2c", "1/3", "2/3", 0.25], ["O", "6h", 0.396, 0.0842, 0.25], ["H", "6h", 0.2764, 0.1389, 0.25]], "relaxed_in": "r²SCAN", "starting_structure": "a measured one from the Crystallography Open Database"}, "ground_state": {"method": "r²SCAN", "program": "our DFT code", "energy_above_hull_meV_per_atom": 0, "magnetic_order_without_4f_moments": "none"}, "notes_on_the_results": {"notes": ["The conductivity isn't settled, since the calculation gives its phonons a mean width of 73.6% of their frequencies, counting none as over 100%, which is too wide for the method, whose limit is 8%. That width may be the method's error, since the crystal has stiff bonds, with phonons up to 3801 cm⁻¹, and where such bonds swing, as in a molecular ion, this method can overstate four-phonon scattering. Without four-phonon scattering, whose calculated rates are unsure once they are so high, the mean width would be 5.9%. The fitted force constants give no imaginary phonon.", "The solution itself came to 1.34 W/(m K), as a mean over directions. That and the figures below may be far off, and count as no values. In our tests, crystals that were too anharmonic mostly came out at 0.4 to 0.9 times their measured conductivities, but CuI at 4 times. The force constants were fitted to the forces in 86 randomly displaced supercells, with Born charges found by perturbation theory in our DFT code with r²SCAN.", "By direction, the solution came to 1.55 W/(m K) in the plane of a and b, and 0.91 along c.", "The heat capacity is 3.07 MJ/(m³ K). In displacements as large as classical thermal motion's, the cubic forces are 18% of the harmonic ones. The strongest bonds set that figure, which says little of a loosely held atom. Over all the modes, most of which carry little heat, the phonons' widths are on average 73.6% of their frequencies, and would be 5.9% without four-phonon scattering. Four-phonon collisions make 67% of the scattering of those that carry the heat.", "Half of the heat is carried by phonons below 59 cm⁻¹, and nine tenths below 163, in a spectrum that reaches 3801 and whose widest gap runs from 840 to 3784. Half is carried by free paths of over 4.2 nm, in modes that hold 0.20% of the heat capacity. Half is carried by phonons that are faster than 3.2 km/s, and half by those that live longer than 1.7 ps. These medians follow whichever modes still carry the heat, so more scattering can raise them.", "By frequency, in steps of 50 cm⁻¹ from zero, the shares of the heat are 45, 31, 11, 5, 2 and 2%, with 5% above 300. By branch, counted from the lowest at each wavevector, the first 6 carry 10, 10, 56, 3, 7 and 4%, and the other 36 together 9%.", "These are the 8 modes with the largest shares of the heat on this mesh of 539 wavevectors, each with its number of equivalent wavevectors, its frequency, speed and lifetime, and their joint share: branch 3 at q = (1/7, 0, 0), ×6, 39 cm⁻¹, 4.2 km/s, 7.4 ps, 26.0%; branch 3 at q = (1/7, 1/7, 0), ×6, 62 cm⁻¹, 3.2 km/s, 4.7 ps, 7.2%; branch 1 at q = (1/7, 0, 0), ×6, 21 cm⁻¹, 2.2 km/s, 6.4 ps, 6.4%; branch 3 at q = (0, 0, 1/11), ×2, 48 cm⁻¹, 5.5 km/s, 2.4 ps, 5.2%; branch 3 at q = (1/7, 0, 1/11), ×12, 59 cm⁻¹, 4.5 km/s, 0.61 ps, 4.5%; branch 3 at q = (2/7, 0, 0), ×6, 72 cm⁻¹, 3.2 km/s, 2.9 ps, 4.2%; branch 2 at q = (1/7, 1/7, 1/11), ×12, 45 cm⁻¹, 2.5 km/s, 1.5 ps, 2.7%; branch 5 at q = (1/7, 0, 3/11), ×12, 133 cm⁻¹, 3.7 km/s, 0.49 ps, 1.7%. The modes nearest Γ also stand for the longer waves that the mesh misses, so their shares, and those of the lowest frequencies, depend on the mesh. The four-phonon rates are sampled at random, so the lifetime and share of a mode that is scattered mostly that way can be far off.", "It would be 178% higher without four-phonon scattering, the same with one isotope of each element, and the same by relaxation times. The rise without four-phonon scattering is more than those collisions' share suggests, partly since it rests on modes with little other scattering, which are sampled coarsely. Tunnelling between modes gives 74% of it, or 0.99 W/(m K), which is left out of the shares of the heat above. Our own correction for the longest sound waves, which phono3py's mesh samples poorly, gives 5% of the conductivity. In grains of 100 nm, whose walls scatter every phonon, it is 1.30 W/(m K), or 97% as much. That includes 0.99 W/(m K) of tunnelling, which was calculated again with the walls' scattering added to the modes' widths. Of the heat in those grains, tunnelling aside, half is carried below 62 cm⁻¹ and nine tenths below 179, and the lowest three branches carry 74%. With tunnelling, the conductivity within such a grain is 1.49 W/(m K) along a, 1.49 along b and 0.90 along c. Tunnelling isn't calculated again for the mean values without four-phonon scattering and with one isotope of each element, but is held at 0.99 W/(m K).", "By the fitted force constants, the lowest optical mode at Γ is 116 cm⁻¹, moving the atoms mostly along c, with 98% of its kinetic energy on Ho; and the lowest mode of the waves that double the cell, at M, is 49 cm⁻¹, moving the atoms mostly perpendicular to c, with 78% of its kinetic energy on Ho and 21% on O. A mode can be low because its atoms are heavy, so these shares needn't show which atom is held most loosely.", "At 300 K its phonons are strongly damped. Heat then also shifts their frequencies, which is left out, and can change the value by a third or more. The widths and the four-phonon share may be too high, and the conductivity too low, since the crystal has stiff bonds, with phonons up to 3801 cm⁻¹, and where such bonds swing, as in a molecular ion, this method can overstate four-phonon scattering. The 4f levels of Ho, which scatter phonons and hold heat in a real crystal, are left out. Hydrogen's zero-point motion is large, and its effect on the force constants is left out. In our test, r²SCAN gave LiH 1.5 times its measured conductivity, and NaH 3 times a pressed pellet's.", "A separate calculation of its harmonic spectrum, by frozen waves, found no imaginary mode at its own wavevectors.", "The remaining notes are on the crystal's structure and ground state.", "Learned potentials relaxed some other structures of this formula and put them higher, and DFT didn't calculate them, so one may still be lower."]}, "run_times": {"this_property": ["Drawing of randomly displaced supercells: 2 s on 4 vCPUs (AMD EPYC).", "Our DFT code, r²SCAN single point, 52 runs: from 9 s (42 atoms, 2×2×2 k-mesh) to 17 s (56 atoms, 2×2×2 k-mesh) on 4 vCPUs (AMD EPYC), summing to 11 min.", "Our DFT code, r²SCAN single point, 38 runs (70 atoms): from 6 s to 12 s (both of those: 2×2×2 k-mesh) on 16 vCPUs (AMD EPYC), summing to 5.2 min.", "Our DFT code, r²SCAN DFPT permittivity and Born charges with their ground state (14 atoms, 112 k-points): 23 s on 16 vCPUs (AMD EPYC).", "phono3py and FourPhonon, phonon Boltzmann transport with three-phonon scattering and randomly sampled four-phonon processes, after a fit of force constants to given forces (14 atoms, 539 three-phonon q-points): 2.4 min on 16 vCPUs (Intel Xeon).", "Together these used 2.9 vCPU-hours."]}}